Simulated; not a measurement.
{"formula": "TaV2C", "space_group": "Cmcm", "property": "surface energy and work function", "of": {"face": "(1 0 0)", "termination": "TaV2C, with TaV2C at 1.54 Å beneath it as cut"}, "method": {"name": "r²SCAN on a slab", "program": "dft", "known_error": "In our r²SCAN tests, work functions were 0.2 eV too low on average and up to 0.7 (37 faces of 16 crystals), and five elements' mean surface energies within 21% of measurement; compounds' are untested."}, "notes": ["The surface stress is rough: in our test on one face of a metal, it went from 0.8 to 1.9 N/m with the mesh and the thickness.", "The cut breaks 26.1 Ta–V (2.70 to 2.81 Å), 19.6 V–V (2.39 to 3.08 Å), 13.1 V–C (2.18 Å), 6.5 Ta–C (2.44 Å) and 6.5 Ta–Ta (3.08 Å) bonds per nm², for the two new faces together.", "The slab is bare and stoichiometric. A learned potential (PET-OMat) chose its cut and starting positions, from which r²SCAN relaxed it. A reconstruction may have been missed, and no other thickness was tried.", "The values leave out spin–orbit coupling."], "values": {"surface_energy_J_per_m2": 3.26, "work_function_eV": 3.68, "tensile_surface_stress_averaged_over_directions_N_per_m": 4.5, "outer_atoms_move_out_from_slab_middle_A": {"Ta": -0.16, "C": -0.17, "V": 0.03}}, "structure": {"cell": {"a": 3.077, "b": 8.836, "c": 6.934}, "sites": [["Ta", "4c", 0, 0.044, 0.25], ["V", "8f", 0, 0.3432, 0.0565], ["C", "4c", 0, 0.7577, 0.25]], "relaxed_in": "r²SCAN", "starting_structure": "a calculated one from the Alexandria database", "slab": {"atoms": 56, "thickness_A": 10.8, "surface_cell": {"a": 6.93, "b": 8.84, "gamma": 90.0}}}, "ground_state": {"method": "r²SCAN", "program": "dft", "energy_above_hull_meV_per_atom": 56, "magnetic_order": "none"}, "run_times": {"this_property": ["The learned potential PET-OMat, first guess at the structure, which DFT may not use (8 atoms): 11 s on 4 vCPUs (AMD EPYC).", "The learned potential PET-OMat, screening and relaxations of candidate slabs, 3 runs (at most 112 atoms): from 25 s (1 face) to 3.6 min (13 faces) on 16 vCPUs, summing to 4.8 min.", "r²SCAN relaxation in a fixed cell (24 atoms, 72 k-points, cell with vacuum, 5 steps): 40 s on 4 vCPUs (AMD EPYC 9R05).", "r²SCAN single point, 3 runs: from 59 s (8 atoms, 2,160 k-points) to 2.1 min (24 atoms, 144 k-points, cell with vacuum) on 4 vCPUs, summing to 4.5 min.", "r²SCAN relaxation in a fixed cell, 2 runs (cell with vacuum): 31 s (16 atoms, 144 k-points, 6 steps) and 44 s (56 atoms, 30 k-points, 5 steps) on 16 vCPUs (AMD EPYC).", "r²SCAN single point, 3 runs: from 15 s (8 atoms, 3,240 k-points) to 1.8 min (16 atoms, 324 k-points, cell with vacuum) on 16 vCPUs, summing to 2.7 min.", "Together these used 2.7 vCPU-hours.", "These runs were for 3 cuts of its faces together."]}}